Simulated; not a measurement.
{"formula": "MgAgAl", "space_group": "Pnma", "property": "electric field gradients and quadrupole couplings", "method": {"name": "r²SCAN", "program": "dft", "known_error": "In our tests on 74 crystals, 83 quadrupole couplings of various elements lay typically 10% from the measured ones, and within 25% four times in five, though small ones can be far off."}, "notes": ["The gradients are for atoms at rest. Vzz is the tensor's principal value of largest size. A coupling is the size of eQVzz/h, for the isotope's tabulated quadrupole moment Q (Stone, IAEA, INDC(NDS)-0833, 2021)."], "caution": "Some of these results are doubtful; see the notes after them.", "values": {"sites": {"Mg": {"Vzz_1e21_V_per_m2": 0.8, "asymmetry": 0.18, "isotope": "25Mg", "quadrupole_coupling_size_MHz": 3.87, "highest_NQR_line_MHz": 1.15}, "Ag": {"Vzz_1e21_V_per_m2": 7.92, "asymmetry": 0.52}, "Al": {"Vzz_1e21_V_per_m2": 0.81, "asymmetry": 0.92, "Vzz_axis": "at 32° to its shortest bond (to Ag)", "isotope": "27Al", "quadrupole_coupling_size_MHz": 2.88, "highest_NQR_line_MHz": 0.771}}}, "structure": {"cell": {"a": 6.201, "b": 4.259, "c": 8.289}, "sites": [["Mg", "4c", 0.0511, 0.25, 0.1628], ["Ag", "4c", 0.2611, 0.25, 0.8397], ["Al", "4c", 0.1465, 0.25, 0.5314]], "relaxed_in": "r²SCAN", "starting_structure": "a calculated one from the Open Quantum Materials Database"}, "ground_state": {"method": "r²SCAN", "program": "dft", "energy_above_hull_meV_per_atom": 27, "magnetic_order": "none"}, "notes_on_the_results": {"notes": ["By Löwdin's projections, Al's p orbital along the axis of Vzz holds 0.96 electrons, and the two across it 1.03 each on average. These counts move charge from anions to cations, so they compare only between sites with like neighbours, and to about 0.03 electron. In our tests an imbalance of under 0.2 electron followed the gradient poorly.", "At Mg and Ag, a coarser mesh of k-points may change the gradient by up to a quarter, or by 0.04 × 10²¹ V/m² where it is small.", "Where the asymmetry is near 1, Vzz's sign and axis say little.", "The remaining notes are on the crystal's structure and ground state.", "The crystal lies 27 meV per atom above another structure of this formula, one from our own calculations in space group Cmcm."]}, "run_times": {"this_property": ["r²SCAN single point with electric field gradients (12 atoms, 864 k-points): 11 s on 16 vCPUs (AMD EPYC).", "r²SCAN single point with electric field gradients (12 atoms, 400 k-points): 12 s on 4 vCPUs (AMD EPYC).", "r²SCAN single point (12 atoms, 400 k-points): 19 s on 4 vCPUs (AMD EPYC).", "Together these used 5.0 vCPU-minutes."]}}